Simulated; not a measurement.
{"material": "amorphous Ge₄₈Sb₁₄Se₂₇Te₁₁", "family": "infrared chalcogenide glasses", "design": {"base": "Ge", "second": "Se", "second_percent": 27, "third": "Sb", "third_percent": 14, "fourth": "Te", "fourth_percent": 11}, "nominal_atomic_percent": {"Ge": 48.0, "Sb": 14.0, "Se": 27.0, "Te": 11.0}, "method": "One cell of this glass, which learned potentials quenched from the melt and DFT then relaxed. One cell's values scatter about the glass's. The melts were cooled under a load, which was chosen to bring six trial glasses near their measured densities. So fast a quench leaves more disorder than a real glass has, and the composition may really crystallise or unmix. VASP then calculated the cells in r²SCAN+rVV10 at one k-point, without spin. A cell counts as relaxed if no force is over 0.15 eV/Å. A learned potential proposes how the ions follow a strain or a field, and directions in which it slides are pinned. That can leave one cell's modulus a fifth too high. The moduli are Voigt's averages, an upper bound. Neighbours are counted within 0.4 Å of the sum of their covalent radii but not across four-membered rings, and their means are over the atoms. The mean bond length averages each kind of bond's median. The formation energy is from the elements' crystals and molecules, whose runs had their own cutoff and k-meshes, with no correction. The electrons' responses are plain r²SCAN's. The spectrum is of independent electrons on a finer mesh, with the empty bands raised by HSE06's shift. Tauc's line is fitted where α is 100,000 to 400,000 per cm. The index is at 1550 nm, from that spectrum alone. The index leaves out the defects' absorption, below the Tauc gap or under 0.25 eV in r²SCAN. A nearly gapless cell's index can be a fifth from the others'.", "check_against_measurements": {"summary": "Against measurements on chalcogenide films and glasses, this method's mean error, and its root-mean-square error in a change, were: density 3% low and 4% (32 cases, and 1 with no value); Young's modulus 14% low and 20% (32 cases); index 7% high and 11% (18 cases); dielectric constant κ 4% high and 24% (8 cases, and 2 with no value); Tauc gap 22% low and 29% (27 cases). Over amorphous materials of all sorts, they were 1% high and 2% for 50 bond lengths, and 1% high and 13% for 53 coordination numbers. Between like materials the Tauc gap did no better than predicting no change. There were too few cases to judge dielectric constant κ. No formation energy or thermal conductivity was compared.", "properties": {"density": {"bar": "met", "least_change_taken_as_resolved": "10%"}, "Young's modulus": {"bar": "missed, with an error in a change of 20%, against a bar of 13% and 44% for predicting no change", "least_change_taken_as_resolved": "22%"}, "refractive index": {"bar": "missed, with an error in a change of 11%, against a bar of 3.5% and 22% for predicting no change", "least_change_taken_as_resolved": "13%"}, "mean bond length": {"bar": "missed, with an error in a change of 2.7% among films, against a bar of 2% and 22% for predicting no change", "least_change_taken_as_resolved": "4%"}, "mean coordination number": {"bar": "missed, with an error in a change of 13% (15% among films), against a bar of 10% and 69% for predicting no change", "least_change_taken_as_resolved": "17%"}}, "failed": {"Tauc gap, between like materials": "an error in a change of 29%, against a bar of 9% and 24% for predicting no change"}}, "atoms_in_the_cell": {"Ge": 48, "Sb": 14, "Se": 27, "Te": 11}, "density_g_per_cm3": 5.12, "youngs_modulus_gpa": 32.516, "mean_coordination": 3.14, "mean_bond_length_angstrom": 2.564, "formation_energy_ev_per_atom": -0.007, "refractive_index": 4.22, "tauc_gap_ev": 0.466, "bulk_modulus_gpa": 24.117, "shear_modulus_gpa": 12.748, "hse06_gap_between_levels_at_gamma_ev": 0.589, "failures": ["It gave no response to a field. The electrons didn't reach self-consistency."], "structure_from_the_learned_potential": {"cubic_cell_side_angstrom": 14.156, "positions_angstrom": {"Ge": [[11.16, 5.219, 4.579], [12.985, 4.442, 3.07], [12.185, 5.968, 11.521], [3.936, 5.644, 10.731], [14.094, 7.598, 11.637], [7.395, 9.167, 2.163], [4.778, 7.549, 7.09], [8.657, 9.519, 6.065], [0.397, 6.784, 5.815], [13.501, 5.439, 0.855], [1.531, 8.685, 4.624], [6.501, 2.233, 0.139], [12.919, 10.21, 4.531], [6.072, 11.668, 4.917], [3.313, 5.914, 8.308], [5.67, 2.437, 7.553], [3.051, 4.711, 4.322], [8.555, 11.522, 10.2], [9.606, 1.061, 8.499], [0.166, 0.598, 5.761], [8.622, 11.43, 7.679], [9.353, 3.253, 14.01], [1.728, 0.501, 3.649], [7.493, 0.761, 7.009], [9.993, 7.173, 0.001], [12.057, 1.209, 4.79], [8.94, 6.341, 4.008], [0.942, 6.56, 8.204], [6.683, 5.92, 6.718], [4.575, 1.755, 9.662], [6.676, 10.9, 11.772], [10.661, 12.347, 2.967], [10.015, 13.93, 4.763], [12.683, 12.816, 11.662], [14.065, 13.315, 7.847], [10.274, 13.121, 7.094], [5.594, 0.125, 13.288], [4.219, 11.909, 1.424], [5.609, 8.731, 12.537], [12.89, 4.135, 12.973], [0.652, 4.643, 4.699], [1.841, 6.057, 12.175], [5.953, 0.073, 10.841], [3.645, 3.205, 2.466], [3.683, 11.789, 5.458], [3.414, 9.755, 0.437], [0.617, 0.989, 1.416], [14.113, 4.531, 9.234]], "Sb": [[3.382, 3.671, 6.768], [2.3, 12.632, 8.828], [11.774, 9.281, 8.773], [6.425, 6.628, 11.094], [1.108, 8.912, 1.384], [1.914, 6.223, 0.742], [6.804, 12.037, 2.277], [12.377, 11.47, 6.994], [0.949, 3.56, 11.642], [12.205, 13.997, 14.096], [11.223, 2.13, 12.515], [0.421, 3.071, 6.867], [13.513, 9.602, 13.315], [0.436, 8.908, 9.417]], "Se": [[6.405, 9.332, 5.341], [4.417, 3.359, 11.43], [12.553, 2.104, 2.529], [8.481, 13.975, 10.543], [4.058, 1.201, 3.683], [5.328, 4.086, 1.074], [0.541, 11.602, 11.72], [7.528, 3.401, 12.485], [5.067, 12.076, 10.446], [5.289, 8.258, 0.808], [3.46, 13.626, 14.095], [3.355, 13.787, 6.711], [8.431, 1.768, 1.457], [8.783, 9.197, 0.063], [1.852, 2.971, 0.88], [6.527, 12.549, 7.207], [7.14, 12.459, 13.62], [9.261, 5.276, 1.246], [13.028, 12.378, 3.222], [11.782, 5.0, 9.375], [3.345, 9.487, 12.214], [12.199, 7.538, 0.942], [10.145, 12.551, 0.663], [9.988, 6.853, 11.813], [2.372, 0.855, 9.946], [7.979, 1.003, 4.689], [12.204, 7.166, 5.64]], "Te": [[11.338, 3.223, 6.378], [2.22, 12.033, 3.272], [9.075, 7.047, 6.84], [6.172, 8.665, 9.2], [3.815, 7.162, 4.181], [2.561, 9.919, 6.854], [12.752, 0.467, 9.753], [10.2, 9.84, 3.764], [10.926, 10.768, 11.134], [7.252, 4.218, 8.66], [6.977, 4.607, 4.492]]}}, "structure_relaxed_by_dft": {"cubic_cell_side_angstrom": 14.145, "positions_angstrom": {"Ge": [[11.026, 5.298, 4.46], [12.883, 4.438, 3.016], [12.081, 6.062, 11.426], [3.829, 5.634, 10.694], [14.043, 7.643, 11.575], [7.474, 9.191, 2.213], [4.773, 7.644, 7.155], [8.907, 9.438, 5.786], [0.344, 6.873, 5.633], [13.412, 5.343, 0.756], [1.761, 8.648, 4.495], [6.425, 2.232, 0.289], [13.176, 10.335, 4.28], [6.097, 11.541, 4.977], [3.242, 5.951, 8.268], [5.849, 2.523, 7.371], [3.014, 4.566, 4.57], [8.556, 11.552, 10.192], [9.683, 0.891, 8.424], [0.052, 0.643, 5.794], [8.694, 11.063, 7.734], [9.268, 3.309, 14.038], [1.798, 0.516, 3.825], [7.533, 0.581, 7.097], [9.904, 7.216, 14.024], [11.916, 1.246, 4.865], [8.687, 6.319, 4.123], [0.887, 6.627, 8.048], [6.641, 5.888, 6.948], [4.585, 1.82, 9.533], [6.735, 10.887, 11.807], [10.829, 12.413, 2.814], [10.032, 13.73, 4.812], [12.691, 12.799, 11.522], [14.099, 13.239, 7.803], [10.229, 12.907, 7.149], [5.597, 0.133, 13.305], [4.264, 11.923, 1.526], [5.701, 8.705, 12.656], [12.806, 4.153, 12.802], [0.565, 4.644, 4.662], [1.757, 6.068, 12.118], [6.0, 0.171, 10.828], [3.6, 3.207, 2.604], [3.72, 11.779, 5.577], [3.451, 9.733, 0.579], [0.551, 0.949, 1.666], [13.929, 4.661, 9.065]], "Sb": [[3.166, 3.523, 7.072], [2.357, 12.608, 8.86], [11.722, 9.266, 8.661], [6.369, 6.471, 11.182], [1.052, 8.872, 1.395], [1.832, 6.178, 0.695], [6.838, 12.051, 2.383], [12.411, 11.397, 6.848], [0.827, 3.601, 11.415], [12.337, 0.066, 13.797], [11.03, 2.241, 12.364], [0.284, 3.128, 6.857], [13.485, 9.648, 13.288], [0.382, 8.923, 9.328]], "Se": [[6.499, 9.223, 5.3], [4.208, 3.323, 11.391], [12.424, 2.085, 2.586], [8.555, 14.009, 10.581], [4.157, 1.182, 3.728], [5.211, 4.117, 1.135], [0.581, 11.599, 11.749], [7.413, 3.306, 12.535], [5.121, 12.118, 10.499], [5.334, 8.256, 1.008], [3.463, 13.546, 14.112], [3.458, 13.809, 6.793], [8.397, 1.957, 1.64], [8.811, 9.302, 14.144], [1.785, 2.901, 1.021], [6.627, 12.328, 7.263], [7.17, 12.486, 13.674], [9.096, 5.39, 1.174], [13.192, 12.589, 3.15], [11.616, 5.144, 9.261], [3.389, 9.446, 12.365], [12.146, 7.459, 0.758], [10.269, 12.984, 0.542], [9.828, 6.868, 11.689], [2.453, 0.787, 10.076], [7.988, 0.789, 4.756], [12.139, 7.306, 5.442]], "Te": [[10.99, 3.274, 6.269], [2.272, 12.035, 3.349], [9.05, 6.983, 6.863], [6.303, 8.578, 9.368], [3.898, 6.96, 4.256], [2.449, 9.966, 6.869], [12.921, 0.535, 9.744], [10.829, 9.839, 3.059], [10.971, 10.718, 11.065], [7.337, 4.229, 8.901], [6.961, 4.362, 4.809]]}}, "run_times": ["melt and quench on a learned NEP in LAMMPS, and an anneal on PET-MAD-S 1.6, 6 runs (100 atoms): 722 to 1,275 s each on 4 vCPUs (AMD EPYC, Intel Xeon).", "r²SCAN+rVV10 relaxation in VASP, 6 runs (100 atoms): 593 to 1,233 s each on 16 vCPUs (AMD EPYC).", "r²SCAN response to a field in VASP, with no result: 7,488 s on 16 vCPUs (AMD EPYC).", "r²SCAN+rVV10 elastic constants in VASP, 6 runs (100 atoms): 642 to 1,114 s each on 16 vCPUs (AMD EPYC, Intel Xeon).", "HSE06 levels in VASP, 4 runs (100 atoms): 89 to 255 s each on 16 vCPUs (AMD EPYC, Intel Xeon).", "r²SCAN optical spectrum in VASP, 4 runs (100 atoms): 600 to 866 s each on 16 vCPUs (AMD EPYC, Intel Xeon).", "r²SCAN response to a field in VASP, 3 runs (100 atoms): 2,839 to 3,648 s each on 16 vCPUs (AMD EPYC).", "r²SCAN+rVV10 force constants in VASP, 2 runs (100 atoms): 740 to 757 s each on 16 vCPUs (AMD EPYC).", "r²SCAN+rVV10 force constants in VASP, with no result: 330 s on 16 vCPUs (AMD EPYC)."]}